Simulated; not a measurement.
{"material": "amorphous Ti₀.₇Sc₀.₃O₁.₅₉N₀.₁₈ on monolayer MoS₂", "family": "amorphous insulators on monolayer channels", "design": {"channel": "MoS2", "host": "Ti", "guest": "Sc", "share": 0.3, "nitrogen": 0.1}, "what": "one periodic stack of amorphous Ti₀.₇Sc₀.₃O₁.₅₉N₀.₁₈ and monolayer MoS₂, with two interfaces", "formula": "Mo12Sc13Ti30H8N9O70S24", "method": "A stack is periodic, with one perfect trigonal prismatic sheet of 12 formula units between the two faces of a film of the insulator. The film was melted and quenched alone by the learned potential PET-MAD, with every mass set to 25 u, and four hydrogens on each face, which extra anions balance (two H₂O in an oxide). Restraints kept it within 21 Å, the anions apart, and each hydrogen on an anion near its face. That potential, with D3's dispersion, laid the sheet on the film and set the stack's height. Then r²SCAN+rVV10 relaxed its atoms for up to about eight steps at Γ, and r²SCAN at one other k-point lined up the sheet and the film's middle by the potentials at their atoms. The insulator's edges are medians over 6 cells of the glass alone, which PET-MAD quenched and r²SCAN relaxed. They are from PBE0 with 1/ε∞ of exact exchange, in one snapshot of PET-MAD's zero-point and 300 K vibrations. The sheet is cut from the 2H crystal, as r²SCAN+rVV10 relaxes that. Its edges are the free sheet's in HSE06, each moved as spin–orbit coupling moves r²SCAN's. The code is our DFT code, but for the crystal, the spin–orbit shifts and the glass's ε∞, which are VASP's.", "check_against_measurements": {"summary": "This method failed its check, against 20 barriers for holes by photoemission on MoS₂ and WS₂ of one or more layers. A change of insulator was 1.31 eV off (root mean square), where 0.5 was allowed and predicting no change gives 1.28. The values were 1.0 eV off, and the worst, one each of TiO₂ and ZnO, 2.5 eV. Three changes of channel on silica were 0.95 eV off, against 0.57. Six conduction edges by internal photoemission were from 0.4 eV too low to 1.4 eV too high. These figures are from before hydrogen was tethered to the anions in the melt. The channel's gap, which the barrier for electrons subtracts, is unchecked, as are the density, the permittivity and the bonds.", "properties": {}}, "caveats": ["The barriers rest on the dipoles of the film's faces, which the potential and the assumed amount of hydrogen set, and the standard errors leave that out. The potential feels no long-range field, and nothing keeps a film unpolarised. So a stack's barriers are for the film's middle, between faces whose own can differ by 2 eV. An insulator that is grown on a sheet may meet it quite differently, and its screening of the sheet's gap isn't included.", "A stack has a gap if r²SCAN gives it over 0.3 eV at its one k-point. The others are averaged in, and the mean is unsound if they are the majority.", "By our own rule, a cell is partly crystallised if its cations' strongest Bragg peak is over half a perfect crystal's. Glassy ones have 0.15 to 0.4 of it, and some lie between.", "The hybrid's gaps of these glasses can miss those of real films by about 2 eV either way. Silica's is 9.9 eV against a measured 8.9 (Afanas'ev and Stesmans, 2000).", "The quick quench leaves defects in some films, such as molecules of water, or silicon with under four anions."], "against_photoemission": "This very pair wasn't compared. In the check's TiO₂ on monolayer MoS₂, the barrier for holes is within 0.1 eV of one group's measured value. In the check's TiO₂ on multilayer MoS₂, the barrier for holes is 2.49 eV above one group's measured value. Those two groups' measurements conflict by about 2.5 eV, once the calculated change with thickness is allowed for. Nitrogen moves the valence edge, and this design may miss by another amount.", "this_stack": {"electron_barrier_ev": 0.591, "hole_barrier_ev": 1.427, "r2scan_gap_at_one_k_point_ev": 1.961}, "mean_of_all_stacks": {"electron_barrier_ev": 0.881, "hole_barrier_ev": 1.134, "percent_with_a_gap": 100.0}, "partly_crystallised": false, "strongest_bragg_peak_of_the_cations": 0.229, "closest_pair_across_without_hydrogen": {"atoms": "S–O", "angstrom": 3.0}, "hydrogens_on_no_anion": 0, "oxygens_with_two_or_more_hydrogens": 0, "quench_ps": 14.4, "structure_from_learned_potential": {"lattice_angstrom": [[11.0, 0.0, 0.0], [-5.5, 9.526, 0.0], [0.0, 0.0, 24.078]], "sites_fractional": [["Mo", 0.1782, 0.6604, 0.052], ["S", 0.8452, 0.3275, 0.9873], ["S", 0.8454, 0.3262, 0.1168], ["Mo", 0.3452, 0.9939, 0.0526], ["S", 0.0114, 0.66, 0.988], ["S", 0.0118, 0.6591, 0.1172], ["Mo", 0.1785, 0.1602, 0.052], ["S", 0.847, 0.8249, 0.9888], ["S", 0.8453, 0.827, 0.1173], ["Mo", 0.3452, 0.4926, 0.0518], ["S", 0.0123, 0.1599, 0.987], ["S", 0.0117, 0.1604, 0.1162], ["Mo", 0.5117, 0.8269, 0.0523], ["S", 0.1785, 0.4937, 0.9872], ["S", 0.1773, 0.4921, 0.1153], ["Mo", 0.5114, 0.3266, 0.0522], ["S", 0.1778, 0.9926, 0.9882], ["S", 0.1789, 0.9948, 0.1172], ["Mo", 0.6788, 0.6596, 0.0527], ["S", 0.3453, 0.3263, 0.9873], ["S", 0.3447, 0.3265, 0.1165], ["Mo", 0.8466, 0.993, 0.0516], ["S", 0.5126, 0.6614, 0.9884], ["S", 0.5113, 0.6601, 0.1169], ["Mo", 0.6794, 0.1605, 0.0522], ["S", 0.3451, 0.8274, 0.9877], ["S", 0.3454, 0.8274, 0.1171], ["Mo", 0.8453, 0.4929, 0.0524], ["S", 0.5125, 0.1609, 0.9881], ["S", 0.5125, 0.161, 0.1169], ["Mo", 0.0123, 0.826, 0.0532], ["S", 0.6788, 0.4934, 0.9879], ["S", 0.6782, 0.4925, 0.117], ["Mo", 0.0108, 0.3255, 0.0515], ["S", 0.6788, 0.9931, 0.9873], ["S", 0.6805, 0.9928, 0.1157], ["O", 0.247, 0.64, 0.8525], ["Sc", 0.3379, 0.9877, 0.4929], ["Ti", 0.8734, 0.897, 0.3269], ["Ti", 0.5572, 0.2434, 0.5882], ["O", 0.8071, 0.2726, 0.309], ["Ti", 0.053, 0.721, 0.5057], ["O", 0.7863, 0.07, 0.5293], ["O", 0.3365, 0.3432, 0.4813], ["O", 0.9516, 0.486, 0.404], ["O", 0.9021, 0.673, 0.4657], ["Ti", 0.7736, 0.6425, 0.3988], ["O", 0.6371, 0.7329, 0.7689], ["O", 0.4452, 0.6316, 0.658], ["O", 0.909, 0.867, 0.2573], ["N", 0.0118, 0.0226, 0.6591], ["O", 0.3526, 0.5835, 0.3503], ["O", 0.1595, 0.4072, 0.6305], ["O", 0.878, 0.8955, 0.5621], ["Ti", 0.6644, 0.1516, 0.7727], ["O", 0.6275, 0.0656, 0.2189], ["O", 0.4865, 0.1996, 0.5159], ["O", 0.9404, 0.6793, 0.5723], ["Ti", 0.9429, 0.1896, 0.3434], ["O", 0.0794, 0.5627, 0.5034], ["Ti", 0.3359, 0.4628, 0.4104], ["O", 0.0888, 0.5327, 0.7052], ["Ti", 0.4769, 0.3136, 0.4486], ["O", 0.0027, 0.0611, 0.4688], ["O", 0.5178, 0.1505, 0.306], ["Sc", 0.6859, 0.1152, 0.4584], ["N", 0.0523, 0.2678, 0.7283], ["Ti", 0.7533, 0.665, 0.7267], ["Sc", 0.8977, 0.0296, 0.7335], ["O", 0.4203, 0.8668, 0.6684], ["O", 0.4755, 0.9725, 0.4363], ["O", 0.6456, 0.4754, 0.458], ["Sc", 0.3326, 0.5191, 0.833], ["N", 0.0511, 0.3198, 0.5281], ["O", 0.3916, 0.0854, 0.8654], ["O", 0.8352, 0.1153, 0.8003], ["O", 0.1275, 0.3307, 0.8472], ["Ti", 0.4151, 0.7519, 0.6041], ["N", 0.584, 0.8233, 0.5683], ["N", 0.1738, 0.8097, 0.7734], ["O", 0.0099, 0.0726, 0.3547], ["O", 0.2419, 0.0721, 0.7483], ["Ti", 0.1543, 0.508, 0.5681], ["O", 0.8151, 0.3153, 0.4978], ["Sc", 0.7738, 0.9587, 0.6151], ["O", 0.1423, 0.3603, 0.4269], ["O", 0.9962, 0.4787, 0.8092], ["Sc", 0.5545, 0.7885, 0.3851], ["O", 0.3456, 0.3986, 0.7708], ["Sc", 0.3591, 0.9984, 0.7942], ["O", 0.6194, 0.2315, 0.405], ["O", 0.2674, 0.9311, 0.3412], ["Sc", 0.0186, 0.638, 0.6449], ["O", 0.7142, 0.284, 0.8329], ["O", 0.7922, 0.026, 0.3095], ["O", 0.5125, 0.5822, 0.8702], ["O", 0.5216, 0.1834, 0.7553], ["O", 0.728, 0.7175, 0.6533], ["Ti", 0.4324, 0.0556, 0.377], ["N", 0.817, 0.2948, 0.7306], ["Ti", 0.1221, 0.2105, 0.6356], ["O", 0.3468, 0.1164, 0.4246], ["O", 0.7169, 0.7397, 0.4838], ["Ti", 0.9758, 0.2939, 0.7937], ["Ti", 0.6581, 0.0858, 0.2851], ["O", 0.9209, 0.8648, 0.7525], ["O", 0.4159, 0.1357, 0.6384], ["N", 0.5972, 0.4851, 0.707], ["Ti", 0.3289, 0.9436, 0.6313], ["Sc", 0.5239, 0.8111, 0.7294], ["Ti", 0.5697, 0.5493, 0.6407], ["N", 0.7079, 0.7466, 0.3615], ["O", 0.7157, 0.955, 0.6944], ["O", 0.7451, 0.502, 0.3511], ["Sc", 0.7452, 0.584, 0.53], ["O", 0.1329, 0.6472, 0.3269], ["Ti", 0.5344, 0.678, 0.5172], ["Ti", 0.9662, 0.3501, 0.6799], ["O", 0.3354, 0.6352, 0.7591], ["Ti", 0.0984, 0.8984, 0.7291], ["O", 0.3055, 0.3094, 0.6648], ["Ti", 0.1721, 0.6428, 0.7879], ["O", 0.3886, 0.9153, 0.5645], ["O", 0.2794, 0.599, 0.2374], ["O", 0.8953, 0.6202, 0.7126], ["O", 0.7574, 0.5942, 0.8074], ["O", 0.6779, 0.1814, 0.5968], ["O", 0.8658, 0.222, 0.4091], ["Ti", 0.8567, 0.2582, 0.5661], ["Ti", 0.6763, 0.6901, 0.8381], ["Ti", 0.7846, 0.3644, 0.3676], ["O", 0.6531, 0.4299, 0.5987], ["O", 0.1495, 0.1425, 0.5681], ["Ti", 0.1228, 0.7767, 0.3705], ["O", 0.1521, 0.9131, 0.5339], ["Sc", 0.2731, 0.4681, 0.7057], ["O", 0.4312, 0.3823, 0.385], ["O", 0.3407, 0.6012, 0.5477], ["Ti", 0.9919, 0.3928, 0.4576], ["O", 0.791, 0.856, 0.8722], ["O", 0.509, 0.9088, 0.3275], ["Sc", 0.8271, 0.4678, 0.7761], ["Ti", 0.0464, 0.9375, 0.5948], ["Sc", 0.4057, 0.281, 0.7292], ["O", 0.9566, 0.7833, 0.3653], ["O", 0.5538, 0.5541, 0.5578], ["O", 0.1994, 0.6741, 0.6058], ["N", 0.1343, 0.865, 0.6515], ["O", 0.0848, 0.3473, 0.3092], ["O", 0.4499, 0.637, 0.445], ["O", 0.5289, 0.9582, 0.7811], ["Ti", 0.2018, 0.5354, 0.304], ["Ti", 0.8236, 0.9442, 0.4908], ["O", 0.916, 0.183, 0.627], ["O", 0.7009, 0.9436, 0.4351], ["Ti", 0.1379, 0.2308, 0.4968], ["O", 0.1855, 0.8054, 0.4437], ["O", 0.9434, 0.4316, 0.6069], ["H", 0.4531, 0.1303, 0.2757], ["H", 0.4254, 0.8604, 0.3048], ["H", 0.2478, 0.5694, 0.1998], ["H", 0.8621, 0.7847, 0.2343], ["H", 0.1447, 0.2527, 0.8457], ["H", 0.7686, 0.9233, 0.8873], ["H", 0.6345, 0.2611, 0.8567], ["H", 0.3451, 0.0616, 0.9007]]}, "structure_after_r2scan": {"lattice_angstrom": [[11.0, 0.0, 0.0], [-5.5, 9.526, 0.0], [0.0, 0.0, 24.078]], "sites_fractional": [["Mo", 0.296, 0.6981, 0.0479], ["S", 0.9621, 0.3643, 0.9835], ["S", 0.9629, 0.3643, 0.1136], ["Mo", 0.4636, 0.031, 0.0488], ["S", 0.1288, 0.6981, 0.9837], ["S", 0.1301, 0.6971, 0.1136], ["Mo", 0.2963, 0.1982, 0.0488], ["S", 0.9631, 0.864, 0.9843], ["S", 0.963, 0.8643, 0.1144], ["Mo", 0.4635, 0.5308, 0.0484], ["S", 0.129, 0.1965, 0.9836], ["S", 0.1295, 0.1978, 0.1135], ["Mo", 0.6292, 0.864, 0.0491], ["S", 0.2956, 0.53, 0.9833], ["S", 0.296, 0.5307, 0.1122], ["Mo", 0.6294, 0.3643, 0.0482], ["S", 0.2957, 0.0303, 0.9848], ["S", 0.297, 0.0315, 0.1138], ["Mo", 0.7969, 0.698, 0.0493], ["S", 0.4627, 0.3643, 0.9833], ["S", 0.4634, 0.3645, 0.1134], ["Mo", 0.9628, 0.0305, 0.049], ["S", 0.6312, 0.6978, 0.9847], ["S", 0.6292, 0.6973, 0.114], ["Mo", 0.7959, 0.1981, 0.0489], ["S", 0.4636, 0.8646, 0.9834], ["S", 0.4616, 0.8632, 0.1134], ["Mo", 0.9633, 0.531, 0.0486], ["S", 0.6294, 0.1975, 0.9835], ["S", 0.6294, 0.1987, 0.1133], ["Mo", 0.1291, 0.8637, 0.0493], ["S", 0.7968, 0.5319, 0.9838], ["S", 0.7964, 0.5303, 0.1136], ["Mo", 0.1282, 0.3632, 0.0482], ["S", 0.7962, 0.0313, 0.9846], ["S", 0.7959, 0.0311, 0.1139], ["O", 0.2051, 0.6446, 0.8555], ["Sc", 0.3048, 0.9651, 0.4895], ["Ti", 0.8366, 0.8744, 0.3304], ["Ti", 0.5218, 0.2068, 0.5838], ["O", 0.7795, 0.2497, 0.3094], ["Ti", 0.0174, 0.7024, 0.5108], ["O", 0.7575, 0.0562, 0.5317], ["O", 0.3062, 0.3197, 0.4838], ["O", 0.9074, 0.4594, 0.4046], ["O", 0.8701, 0.6504, 0.467], ["Ti", 0.7393, 0.6197, 0.4004], ["O", 0.6116, 0.7486, 0.7694], ["O", 0.4054, 0.6341, 0.6638], ["O", 0.8585, 0.8323, 0.2602], ["N", 0.9771, 0.0177, 0.6644], ["O", 0.3223, 0.5702, 0.3532], ["O", 0.1301, 0.4043, 0.6322], ["O", 0.8501, 0.8877, 0.5668], ["Ti", 0.6307, 0.1485, 0.7674], ["O", 0.6204, 0.041, 0.2163], ["O", 0.4674, 0.1706, 0.5092], ["O", 0.8991, 0.6546, 0.5732], ["Ti", 0.9113, 0.1692, 0.3467], ["O", 0.0459, 0.5482, 0.5024], ["Ti", 0.3046, 0.447, 0.4119], ["O", 0.0592, 0.529, 0.7062], ["Ti", 0.441, 0.2906, 0.4478], ["O", 0.9736, 0.0467, 0.4739], ["O", 0.4921, 0.1309, 0.3014], ["Sc", 0.6511, 0.0971, 0.46], ["N", 0.0192, 0.2629, 0.7302], ["Ti", 0.7189, 0.6613, 0.7293], ["Sc", 0.8531, 0.017, 0.7396], ["O", 0.3756, 0.858, 0.6623], ["O", 0.4417, 0.9468, 0.4316], ["O", 0.6113, 0.4549, 0.4562], ["Sc", 0.299, 0.5306, 0.8378], ["N", 0.0176, 0.3098, 0.5299], ["O", 0.3993, 0.1359, 0.8553], ["O", 0.7977, 0.1149, 0.8019], ["O", 0.0939, 0.3348, 0.8475], ["Ti", 0.3838, 0.7526, 0.5983], ["N", 0.5586, 0.8004, 0.5719], ["N", 0.1425, 0.8159, 0.7752], ["O", 0.9776, 0.0516, 0.3577], ["O", 0.2097, 0.0775, 0.7496], ["Ti", 0.1195, 0.4992, 0.5692], ["O", 0.7801, 0.2967, 0.4985], ["Sc", 0.7442, 0.9546, 0.6188], ["O", 0.1134, 0.347, 0.431], ["O", 0.9577, 0.4766, 0.811], ["Sc", 0.5174, 0.7725, 0.3891], ["O", 0.3149, 0.4084, 0.7763], ["Sc", 0.3301, 0.0071, 0.7915], ["O", 0.59, 0.2085, 0.4022], ["O", 0.2334, 0.9137, 0.3409], ["Sc", 0.9762, 0.6244, 0.6488], ["O", 0.6639, 0.2726, 0.8281], ["O", 0.7589, 0.0035, 0.3142], ["O", 0.4846, 0.6138, 0.8728], ["O", 0.4894, 0.1806, 0.7451], ["O", 0.6988, 0.7319, 0.658], ["Ti", 0.404, 0.0362, 0.3732], ["N", 0.7901, 0.2989, 0.7311], ["Ti", 0.0914, 0.2087, 0.6435], ["O", 0.3184, 0.0986, 0.4214], ["O", 0.6877, 0.7191, 0.4898], ["Ti", 0.9402, 0.2928, 0.7943], ["Ti", 0.6331, 0.0649, 0.2832], ["O", 0.8881, 0.8578, 0.7553], ["O", 0.3567, 0.1, 0.6247], ["N", 0.5588, 0.4918, 0.7045], ["Ti", 0.2661, 0.911, 0.6197], ["Sc", 0.482, 0.811, 0.728], ["Ti", 0.5328, 0.5746, 0.6432], ["N", 0.6732, 0.728, 0.3672], ["O", 0.6785, 0.9628, 0.6962], ["O", 0.7095, 0.4843, 0.3486], ["Sc", 0.7102, 0.5485, 0.5307], ["O", 0.1004, 0.6278, 0.3334], ["Ti", 0.5071, 0.6548, 0.5211], ["Ti", 0.9341, 0.3436, 0.6803], ["O", 0.298, 0.6388, 0.7632], ["Ti", 0.0664, 0.9028, 0.7304], ["O", 0.2718, 0.3081, 0.6713], ["Ti", 0.1333, 0.6452, 0.7902], ["O", 0.3665, 0.8917, 0.5556], ["O", 0.2366, 0.5831, 0.2391], ["O", 0.8513, 0.604, 0.7161], ["O", 0.7092, 0.589, 0.8085], ["O", 0.6421, 0.1447, 0.5994], ["O", 0.8374, 0.196, 0.4133], ["Ti", 0.8203, 0.2445, 0.5682], ["Ti", 0.6474, 0.7045, 0.8388], ["Ti", 0.749, 0.3469, 0.3647], ["O", 0.635, 0.3883, 0.587], ["O", 0.1193, 0.1417, 0.5744], ["Ti", 0.0894, 0.764, 0.3724], ["O", 0.1353, 0.899, 0.5453], ["Sc", 0.2363, 0.4704, 0.7103], ["O", 0.3955, 0.3635, 0.3852], ["O", 0.3091, 0.5887, 0.5503], ["Ti", 0.9565, 0.3722, 0.4587], ["O", 0.7823, 0.866, 0.8712], ["O", 0.4784, 0.8882, 0.3254], ["Sc", 0.7831, 0.4598, 0.7823], ["Ti", 0.0183, 0.9429, 0.6002], ["Sc", 0.3775, 0.2928, 0.7346], ["O", 0.9212, 0.7646, 0.3664], ["O", 0.5243, 0.5309, 0.5647], ["O", 0.1577, 0.6712, 0.6015], ["N", 0.0863, 0.8493, 0.6543], ["O", 0.0573, 0.3326, 0.3147], ["O", 0.4215, 0.6162, 0.4487], ["O", 0.4888, 0.9575, 0.7798], ["Ti", 0.1691, 0.5193, 0.3072], ["Ti", 0.7914, 0.9267, 0.4948], ["O", 0.8879, 0.1778, 0.6289], ["O", 0.6653, 0.9221, 0.4406], ["Ti", 0.1058, 0.2182, 0.5009], ["O", 0.1451, 0.7954, 0.4459], ["O", 0.9101, 0.4203, 0.608], ["H", 0.431, 0.1242, 0.2714], ["H", 0.4001, 0.8343, 0.3007], ["H", 0.2548, 0.5455, 0.206], ["H", 0.8091, 0.7374, 0.2466], ["H", 0.1176, 0.2613, 0.8446], ["H", 0.7695, 0.93, 0.8945], ["H", 0.5635, 0.2345, 0.8461], ["H", 0.3633, 0.1255, 0.8922]]}, "definitions": "The barrier for holes is the channel's valence edge less the insulator's, and that for electrons is the insulator's conduction edge less the channel's. By our own rule, the glass's valence edge passes over one filled level for every 20 anions, which in oxides usually puts it 0.2 to 0.7 eV under the highest, and with nitrogen can put it further. Its conduction edge passes over up to as many empty levels that are spread over fewer than ten atoms.", "run_times": ["r²SCAN and HSE06 on the channel in our DFT code, 2 runs (3 to 12 atoms): 8 to 30 s each on 16 vCPUs (AMD EPYC, Intel Xeon).", "melt, quench and vibrations of the glass with PET-MAD, 6 runs (102 atoms): 2,116 to 2,300 s each on 4 vCPUs (AMD EPYC).", "r²SCAN relaxation of the glass in our DFT code, 6 runs (102 atoms): 143 to 603 s each on 16 vCPUs (AMD EPYC, Intel Xeon).", "levels of the glass in our DFT code, once with HSE06 and twice with dielectric-dependent PBE0, 6 runs (102 atoms): 251 to 407 s each on 16 vCPUs (AMD EPYC, Intel Xeon).", "melt and quench of the film with PET-MAD, 16 runs (130 atoms): 1,699 to 2,487 s each on 4 vCPUs (AMD EPYC).", "relaxation of the sheet on the film with PET-MAD and D3, 16 runs (166 atoms): 475 to 849 s each on 4 vCPUs (AMD EPYC).", "r²SCAN+rVV10 relaxation of the stack in our DFT code, 16 runs (166 atoms): 68 to 219 s each on 16 vCPUs (AMD EPYC, Intel Xeon)."]}